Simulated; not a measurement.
{"formula": "K2NaInP2", "space_group": "Ibam", "property": "Seebeck coefficient against doping and temperature", "of": {"carriers": "holes"}, "method": {"name": "Boltzmann equation at a constant relaxation time, on HSE06's bands with spin–orbit coupling, as our own script fitted them to its levels and r²SCAN's", "program": "The DFT code and BoltzTraP2 26.3.1", "known_error": "In our only tests with gaps over 1 eV in r²SCAN, on three oxides and TiCoSb, whose gaps reach 2.2 eV, it fell short of all 14 measured coefficients, typically by a third."}, "notes": ["BoltzTraP2 interpolated the bands from 140 k-points that symmetry leaves distinct, and misses further points near the edges by about 2 meV.", "Each mass is that of one parabolic band with as many holes and the same conductivity or Seebeck coefficient.", "While one sign of carrier conducts, the coefficient depends on how the relaxation time changes with energy, and not on its length. The second set of values has scattering in proportion to the density of states, which in doped crystals missed measurements by more, nearly always falling short, and sometimes had the wrong sign.", "Doping only moves the Fermi level in the static crystal's bands, which is crude at 10²¹ per cm³. Phonon drag and polarons are left out, and whether the crystal can be so doped or so heated isn't calculated.", "The remaining notes are on the crystal's structure and ground state.", "The gap in r²SCAN+rVV10 is typically 20 to 30% too narrow, by our tests."], "caution": "Some of these results are doubtful; see the notes after them.", "values": {"net_doping_per_cm3": [1e+18, 1e+19, 1e+20, 1e+21], "seebeck_coefficient_microvolt_per_K": {"300 K": [592, 395, 205, 78], "600 K": [698, 500, 305, 134], "900 K": [756, 558, 361, 175]}, "seebeck_coefficient_with_scattering_by_density_of_states_microvolt_per_K": {"300 K": [548, 350, 156, 20], "600 K": [631, 433, 237, 63], "900 K": [690, 492, 295, 111]}, "seebeck_coefficient_by_axis_microvolt_per_K": {"a": {"300 K": [577, 379, 187, 57], "600 K": [675, 477, 282, 116], "900 K": [739, 541, 345, 164]}, "b": {"300 K": [690, 495, 324, 234], "600 K": [868, 670, 471, 257], "900 K": [870, 672, 472, 263]}, "c": {"300 K": [620, 422, 233, 91], "600 K": [719, 521, 324, 140], "900 K": [764, 566, 368, 175]}}, "conductivity_over_relaxation_time_1e18_per_ohm_m_s": {"300 K": [0.02, 0.2, 1.9, 14], "600 K": [0.014, 0.14, 1.4, 11], "900 K": [0.011, 0.11, 1.0, 8.8]}, "conductivity_over_relaxation_time_by_axis_1e18_per_ohm_m_s": {"a": {"300 K": [0.04, 0.4, 3.6, 21], "600 K": [0.024, 0.24, 2.3, 16], "900 K": [0.016, 0.16, 1.6, 12]}, "b": {"300 K": [0.00037, 0.0037, 0.038, 0.98], "600 K": [0.00099, 0.01, 0.1, 1.5], "900 K": [0.0014, 0.014, 0.14, 1.6]}, "c": {"300 K": [0.021, 0.21, 2.0, 21], "600 K": [0.018, 0.18, 1.8, 16], "900 K": [0.014, 0.14, 1.4, 12]}}, "fermi_level_below_the_valence_band_top_eV": {"300 K": [-0.12, -0.06, 0.0, 0.12], "600 K": [-0.31, -0.19, -0.06, 0.09], "900 K": [-0.52, -0.34, -0.16, 0.04]}, "conductivity_mass_in_electron_masses": {"300 K": [1.4, 1.4, 1.5, 2.0], "600 K": [1.9, 2.0, 2.0, 2.5], "900 K": [2.7, 2.7, 2.7, 3.2]}, "seebeck_mass_in_electron_masses": {"300 K": [2.2, 2.1, 2.2, 2.7], "600 K": [2.4, 2.4, 2.5, 2.6], "900 K": [2.5, 2.6, 2.6, 2.6]}, "highest_power_factor_over_relaxation_time_1e10_W_per_m_K2_s": {"300 K": 9.3, "600 K": 21, "900 K": 27}, "doping_at_that_power_factor_per_cm3": {"300 K": 7e+20, "600 K": 7e+20, "900 K": 1e+21}, "seebeck_coefficient_at_that_power_factor_microvolt_per_K": {"300 K": 97, "600 K": 162, "900 K": 178}, "with_a_coefficient_of_at_least_100_microvolt_per_K": {"highest_power_factor_over_relaxation_time_1e10_W_per_m_K2_s": {"300 K": 9.3}, "doping_at_that_power_factor_per_cm3": {"300 K": 6e+20}, "seebeck_coefficient_at_that_power_factor_microvolt_per_K": {"300 K": 100}}, "gap_of_these_bands_eV": 1.9}, "structure": {"cell": {"a": 6.591, "b": 14.84, "c": 6.591}, "sites": [["K", "8j", 0.2369, 0.1765, 0], ["Na", "4a", 0, 0, 0.25], ["In", "4b", 0.5, 0, 0.25], ["P", "8j", 0.2167, 0.4004, 0]], "relaxed_in": "r²SCAN+rVV10", "starting_structure": "a measured one from the Crystallography Open Database"}, "ground_state": {"method": "r²SCAN+rVV10", "program": "dft", "energy_above_hull_meV_per_atom": 0, "magnetic_order": "none"}, "notes_on_the_results": {"notes": ["The bands are r²SCAN's, corrected by a fit to HSE06's own levels at 36 k-points. Near the edges the fit misses a point that is left out of it by about 4 meV, on average.", "The bands have a gap of 1.90 eV, against a gap of 1.65 eV in r²SCAN with spin–orbit coupling.", "Within 0.3 eV of their top, the valence bands have maxima at the zone-boundary point k = (0, 1, 0) (one valley), at the zone-boundary point k = (0, 1, 0) (one valley, 0.10 eV lower) and at a point near k = (0, 0, 0.23) (2 valleys, 0.17 eV lower). Here k is in the reciprocal axes of the conventional cell. Valleys with a barrier of under 15 meV between them count as one.", "The values without an axis are for grains of all orientations side by side. It can conduct under 5% as well along b as it does at best, so the coefficient there is of little use.", "The highest power factor is sought among the dopings of 10¹⁷ to 10²¹ per cm³ that give the coefficient the carriers' own sign, and leave the Fermi level within 0.5 eV of the gap. At 300 K its coefficient is under 100 μV/K in size, so the carriers' own conduction of heat would leave a poor thermoelectric."]}, "run_times": {"this_property": ["r²SCAN single point, 2 runs (12 atoms): 7 s (32 k-points) and 11 s (128 k-points) on 4 vCPUs (AMD EPYC).", "r²SCAN single point with band energies (12 atoms, 32 k-points, bands at 60 k-points): 9 s on 16 vCPUs (AMD EPYC).", "r²SCAN single point with band energies (12 atoms, 32 k-points, bands at 8 k-points): 8 s on 4 vCPUs (AMD EPYC).", "r²SCAN+SOC single point with band energies, 6 runs (12 atoms, 32 k-points): from 5 s (bands at 4 k-points) to 48 s (bands at 101 k-points) on 16 vCPUs, summing to 1.9 min.", "Gaussian-process model of a hybrid's correction to the bands, 3 runs: 1 s each on 4 vCPUs (AMD EPYC), summing to 3 s.", "HSE06+SOC single point with band energies, 2 runs (12 atoms, 16 k-points, light settings): 1.7 min (bands at 12 k-points) and 2.7 min (bands at 18 k-points) on 16 vCPUs (Intel Xeon).", "BoltzTraP2, band interpolation and Boltzmann transport (12 atoms, 10 bands, 140 irreducible k-points): 3 s on 4 vCPUs (AMD EPYC).", "BoltzTraP2, band interpolation and search for valleys (12 atoms, 10 bands, 140 irreducible k-points): 2 s on 4 vCPUs (AMD EPYC).", "Together these used 1.8 vCPU-hours."]}}